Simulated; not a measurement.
{"formula": "Pd2BiSb", "space_group": "P-6m2", "property": "optical response and colour of a metal", "method": {"name": "r²SCAN", "program": "dft", "known_error": "In our tests on 21 metals, its reflectance near 633 nm missed the measured one by 4 percentage points in the median, but by 19 to 28 in copper, TiN and AuAl₂, and in an earlier test by 38 in VN."}, "notes": ["The spectrum is that of independent particles, without local fields or spin–orbit coupling. The free electrons' damping isn't calculated, but taken as 0.1 eV. The transitions between bands are smeared by 0.1 eV, and their lifetimes, which would smooth peaks and dips, are left out.", "A reflectance is a flat surface's at normal incidence, and the colour is that of its mirror reflection in daylight. They and ε are means over polarisations. The film is free-standing and has that mean ε, and the sunlight is AM1.5G. The sphere is far smaller than the wavelength, and a value for a range is a mean over photon energy.", "The lowest plasmon is taken as the first energy at which ε₁ rises through zero with an ε₂ under 2, or under 5 if that zero is sharp. The strongest peak of energy loss can lie far higher. Over 8 eV ε₁ often grazes zero, so the plasmon can be many eV wide, and another zero could have counted. Its energy hasn't been tested against measurement."], "structure": {"cell": {"a": 4.18, "c": 5.723}, "sites": [["Pd", "2g", 0, 0, 0.257], ["Bi", "1c", "1/3", "2/3", 0], ["Sb", "1f", "2/3", "1/3", 0.5]], "relaxed_in": "r²SCAN", "starting_structure": "a calculated one from the Materials Project"}, "values": {"unscreened_plasma_energy_of_free_electrons_eV": 6.91, "least_unscreened_plasma_energy_over_polarisations_eV": 6.6, "polarisation_of_plasmon_and_onset": "none, as they are those of the mean ε", "lowest_plasmon_eV": 14.09, "interband_onset_eV": null, "reflectance_percent": {"450 nm": 58, "550 nm": 67, "633 nm": 73, "650 nm": 74}, "permittivity_at_633_nm": {"ε1": -15, "ε2": 14}, "interband_ε2": {"0.5 eV": 48, "0.75 eV": 55, "1 eV": 43, "1.25 eV": 34, "1.5 eV": 25, "2 eV": 13, "3 eV": 8.8, "5 eV": 5.4}, "plasmonic_quality_−ε1/ε2_at_633_nm": 1.1, "colour_CIELAB": {"L*": 86, "a*": 0, "b*": 8, "C*": 8}, "sunlight_absorbed_by_an_opaque_piece_percent": 27, "daylight_through_a_10_nm_film_percent": 29, "width_of_hyperbolic_range_eV": 0.0, "absorption_of_a_small_sphere_in_water_um2_per_um3": {"400 to 700 nm": 21, "700 to 1350 nm": 2.9}, "mean_interband_ε2_from_800_to_2500_nm": 42}, "ground_state": {"method": "r²SCAN", "program": "dft", "energy_above_hull_meV_per_atom": 12, "magnetic_order": "none"}, "notes_on_the_results": {"notes": ["The free electrons' plasma energy is 6.91 eV (7.1 across c and 6.6 along c). With the transitions between bands, the lowest plasmon lies at 14.09 eV, where the mean ε₁ rises through zero and ε₂, with the free electrons' part, is 1.3.", "Up to 8 eV, the mean ε₂ of the transitions between bands has a local peak of 56 at 0.7 eV. It is already over 1 at 0.3 eV, the lowest energy that is looked at, so no onset is given. A clear window, in which it stays under 1 just above the plasmon, is looked for only where the plasmon lies under 5 eV.", "At 633 nm, depending on the polarisation, it reflects 75% across c and 69% along c, a contrast of 6 points.", "The absorption of a small sphere of it in water has no strong, clear peak between 0.5 and 5 eV, but rises to 83 μm² per μm³ by 5 eV. The sphere's plasmon needs ε₁ near −3.5 and a small ε₂.", "The remaining notes are on the crystal's structure and ground state.", "The crystal lies 12 meV per atom above another structure of this formula, one from Alexandria in space group Pbcm."]}, "run_times": {"this_property": ["r²SCAN single point with independent-particle optics (4 atoms, 968 k-points, 70 bands, k·p interpolation between the k-points): 51 s on 4 vCPUs (AMD EPYC)."]}}